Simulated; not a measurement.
{"property": "core-level binding energies and their shifts (XPS)", "surface": "bare Pt(111)", "species": "What this step leaves on the surface.", "step": "Dissociative adsorption, on bare Pt(111): InMe₃ dissociates at its bond to Me", "equation": "InMe₃ → InMe₂* + Me*", "notation": "A star marks what is bound to the surface. Me is methyl.", "molecules": ["InMe₃, trimethylindium (TMIn)"], "structure_from": "r²SCAN+rVV10 in our DFT code relaxed it, after a search with a learned potential. In that functional the step's energy is -3.17 eV, where a negative one is downhill. That doesn't show that the step occurs, and the product may have lower forms.", "series": ["Core levels after a step on several surfaces: InMe₃ dissociates at its bond to Me, changing the surface", "Core levels after a step on bare Pt(111): MMe₃ dissociates at its bond to Me, changing the central atom M"], "slab": "The slab was cut from the bulk crystal, with 4 atomic layers. The lowest 2 are held at the bulk's places. Here its cell has 64 Pt, In, 3 C and 9 H in all, on 1.07 nm², which makes 0.94 of the added species per nm².", "definition": "A binding energy is the energy that takes one electron out of that atom's core shell, with the other electrons relaxed and the nuclei held, as in the main line of an X-ray photoelectron spectrum (XPS). It counts from the Fermi level. For a shift from a gas, the clean face's work function is added. A shift is this line less the other, so that a positive one is a higher binding energy. Its initial-state part is the change in the depth of the shell's Kohn–Sham level without a hole, and its final-state part is the rest, which is negative where the hole is better screened. Satellites, multiplets and vibrations are left out.", "method": "Plane-wave PAW DFT in VASP 6.6.1, in r²SCAN, RPBE and PBEsol, all on that one structure, with a cutoff of 450 eV, real-space projectors, Gaussian smearing of 0.15 eV, a Γ-centred 3×3 mesh, and the Coulomb kernel cut off across the vacuum. The PAW files are Pt, In_d, C and H. Each energy is the difference of two self-consistent total energies, with and without the hole (ΔSCF). The hole is spherical and has no spin, and the rest of the core is frozen. The runs have no spin. The electron goes to the Fermi level. Our own classical correction, for a charge and its mirror image with the calculated dipole, takes out the repulsion of the hole's periodic images. Charges are Bader's, from critic2, and count the hole's own. They're only a rough guide to a shift, since a hole makes its atom's basin swell, and the border between two atoms of one element moves easily. So a species' gain of Bader electrons overstates what the hole draws from the slab, most of all where its atom is bonded to the surface. A bond here is a distance within about 0.4 Å of the sum of two covalent radii.", "scale": "The calculation gives only differences, so each functional is made to match one measured line of each element, which no shift depends on: In 3d5/2 at 443.9 eV from the Fermi level in indium (as given by the X-Ray Data Booklet); C 1s at 290.84 eV in CH4 gas (as given by Wang and Chong, 2025); Pt 4f7/2 at 71.07 eV from the Fermi level in platinum (as given by NIST Technical Note 1289).", "known_errors": "Our lab check was on faces of metals, clean and with atoms or small molecules. r²SCAN missed 19 measured shifts of the substrate's own top atoms by 0.07 eV on average, or 20% of their mean size (RPBE by 0.06 eV and PBEsol by 0.06 eV), and by 0.1 at most, and had the right sign in 15 of the 15 of 0.2 eV or more. It missed 34 binding energies by 0.20 eV on average, or 0.05% (RPBE by 0.26 eV and PBEsol by 0.27 eV), and by 0.7 at most. In a change of those from one species or surface to another it missed by 0.29 eV, or 23% of the changes' mean size. That met our own marks. It had no case like this one, with such a species on this sort of substrate, so these values' errors may be larger. The scale of In is set in a metallic crystal, and carries over to other materials less well. On such scales r²SCAN's binding energies of gases were off from measurements by -0.1 to +0.1 eV for Sn, -1.2 to -0.3 eV for Ti, -1.1 to -0.3 eV for Cr, +0.3 to +0.4 eV for Fe and +0.2 to +0.9 eV for Co (at most 0.3%), and no other element was tested. A distance between such a line and another element's has that error too, and shifts between like compounds should be surer. On the molecules by which we chose the PAW files, r²SCAN's shifts differed on average from those of all-electron PySCF, whose whole core relaxes, by 0.04 eV for In (2%; 3 molecules; 0.08 eV in the final-state part alone), 0.05 eV for C (1%; 10 molecules; 0.03 eV in the final-state part alone) and 0.03 eV for Pt (2%; 3 molecules; 0.05 eV in the final-state part alone). In tests on Al, Cu or Ru, a line moved by 0.02 eV on average and 0.07 at most with the holes twice as far apart, at the same coverage (6 holes, in PBEsol); by 0.01 eV on average and 0.02 at most with a finer k-mesh (6 holes, in PBEsol); by 0.04 eV on average and 0.14 at most with a cutoff of 600 eV and exact projectors (6 holes, in r²SCAN). At the top of a tall species the holes' distance moved one by 0.11 eV. No thicker slab of a metal was tested. No shift of a surface species from a free molecule was checked against measurements, and such a one also has the error of the face's vacuum level. The lines are for this coverage, and include the field of the species in the other cells. In three PBEsol tests outside metals, a quarter of the coverage moved a line by 0.14 to 0.37 eV, or 14 to 27% of the species' change to the vacuum level. A line also depends on its structure: bonds 0.02 Å shorter moved one molecule's Hf 4f by 0.22 eV.", "doubts_on_the_structure": ["The program warned of the electronic state or energy of the path's end (unconfirmed nonmagnetic state)."], "substrate": {"about": "Its own lines are of a hole in a supercell of 64 atoms of the bulk crystal, at the slab's calculated lattice. The scales' crystals have lattices of their own, so even a pure metal's line can differ a little from the one that sets its scale.", "binding_energy_eV": {"Pt 4f7/2": {"r²SCAN": 71.06, "RPBE": 71.06, "PBEsol": 71.06}}, "clean_face's_work_function_eV": {"r²SCAN": 5.79, "RPBE": 5.53, "PBEsol": 5.84}, "work_function_with_the_species_in_r²SCAN_eV": 5.11}, "lines": [{"line": "In 3d5/2", "atom": "In1", "which_is": "In in C2H6In, bonded to 2 C, and to 3 Pt of the surface", "atoms_like_it_with_itself": 1, "bond_lengths_ang": {"C": [2.18, 2.18], "surface Pt": [2.77, 2.83, 2.84]}, "height_over_the_clean_face's_outermost_heavy_atom_ang": 2.3, "binding_energy_eV": {"r²SCAN": 443.32, "RPBE": 443.37, "PBEsol": 443.35}, "shifts": [{"from": "free InMe3's In bonded to 3 C", "eV": {"r²SCAN": -1.38, "RPBE": -1.49, "PBEsol": -1.32}, "initial-state_part_in_r²SCAN_eV": 1.36, "final-state_part_in_r²SCAN_eV": -2.74}], "in_r²SCAN": {"bader_charge_without_and_with_the_hole_e": [1.13, 1.36], "species'_gain_of_bader_electrons_with_the_hole": 0.72, "correction_for_the_hole's_images_already_included_eV": -0.02}}, {"line": "C 1s", "atom": "C2", "which_is": "C in CH3, bonded to 3 H, and to Pt of the surface", "atoms_like_it_with_itself": 1, "bond_lengths_ang": {"H": [1.09, 1.09, 1.09], "surface Pt": [2.05]}, "height_over_the_clean_face's_outermost_heavy_atom_ang": 2.3, "binding_energy_eV": {"r²SCAN": 283.01, "RPBE": 283.09, "PBEsol": 283.07}, "shifts": [{"from": "free InMe3's C bonded to 3 H and In", "eV": {"r²SCAN": -0.55, "RPBE": -0.71, "PBEsol": -0.57}, "initial-state_part_in_r²SCAN_eV": 2.02, "final-state_part_in_r²SCAN_eV": -2.57}], "in_r²SCAN": {"bader_charge_without_and_with_the_hole_e": [-0.13, -1.06], "species'_gain_of_bader_electrons_with_the_hole": 0.78, "correction_for_the_hole's_images_already_included_eV": -0.02}}, {"line": "C 1s", "atom": "C3", "which_is": "C in C2H6In, bonded to 3 H and In", "atoms_like_it_with_itself": 2, "bond_lengths_ang": {"H": [1.09, 1.09, 1.09], "In": [2.18]}, "height_over_the_clean_face's_outermost_heavy_atom_ang": 3.4, "binding_energy_eV": {"r²SCAN": 282.48, "RPBE": 282.6, "PBEsol": 282.59}, "shifts": [{"from": "free InMe3's C bonded to 3 H and In", "eV": {"r²SCAN": -1.09, "RPBE": -1.2, "PBEsol": -1.05}, "initial-state_part_in_r²SCAN_eV": 1.18, "final-state_part_in_r²SCAN_eV": -2.27}], "in_r²SCAN": {"bader_charge_without_and_with_the_hole_e": [-0.41, -1.21], "species'_gain_of_bader_electrons_with_the_hole": 0.52, "correction_for_the_hole's_images_already_included_eV": -0.09}}, {"line": "Pt 4f7/2", "atom": "Pt4", "which_is": "surface Pt bonded to 9 Pt, and to In of the species", "atoms_like_it_with_itself": 3, "bond_lengths_ang": {"Pt": "2.76 to 2.82", "species In": [2.84]}, "height_over_the_clean_face's_outermost_heavy_atom_ang": 0.0, "binding_energy_eV": {"r²SCAN": 70.87, "RPBE": 70.85, "PBEsol": 70.85}, "shifts": [{"from": "the substrate's own line", "eV": {"r²SCAN": -0.19, "RPBE": -0.22, "PBEsol": -0.22}, "initial-state_part_in_r²SCAN_eV": -0.38, "final-state_part_in_r²SCAN_eV": 0.19}], "in_r²SCAN": {"bader_charge_without_and_with_the_hole_e": [-0.14, -0.07], "correction_for_the_hole's_images_already_included_eV": 0.0}}, {"line": "Pt 4f7/2", "atom": "Pt5", "which_is": "surface Pt bonded to 9 Pt, and to C of the species", "atoms_like_it_with_itself": 1, "bond_lengths_ang": {"Pt": "2.77 to 2.93", "species C": [2.05]}, "height_over_the_clean_face's_outermost_heavy_atom_ang": 0.2, "binding_energy_eV": {"r²SCAN": 71.54, "RPBE": 71.45, "PBEsol": 71.41}, "shifts": [{"from": "the substrate's own line", "eV": {"r²SCAN": 0.48, "RPBE": 0.39, "PBEsol": 0.35}, "initial-state_part_in_r²SCAN_eV": 0.01, "final-state_part_in_r²SCAN_eV": 0.47}], "in_r²SCAN": {"bader_charge_without_and_with_the_hole_e": [0.07, 0.09], "correction_for_the_hole's_images_already_included_eV": 0.0}}], "agreement_of_the_functionals": {"shifts_whose_sign_they_agree_on": 5, "shifts_whose_sign_they_disagree_on": 0, "their_mean_span": "0.13 eV, or 17% of the shifts' mean size"}, "clean_face's_top_atoms'_binding_energies_in_r²SCAN_eV": ["Pt bonded to 9 Pt, 0.0 Å deep: 70.72", "Pt bonded to 12 Pt, 2.3 Å deep: 71.01"], "structure": {"about": "In Å, with z along the outward normal. The atoms with lines are numbered, and the rest of the species and the slab's nearest atoms follow.", "cell_ang": [[11.102, 0.0, 0.0], [-5.551, 9.615, 0.0], [0.0, 0.0, 22.0]], "atoms": ["In1 0.00 0.00 0.00", "C2 0.01 -3.42 -0.06", "C3 -1.92 -0.01 1.03", "Pt4 1.42 -0.87 -2.30", "Pt5 0.01 -3.29 -2.11", "C 1.91 -0.05 1.06", "H 2.62 -0.71 0.56", "H 1.73 -0.38 2.08", "H 2.31 0.96 1.05", "H -0.04 -4.47 0.23", "H -0.86 -2.89 0.32", "H 0.94 -2.97 0.31", "H -1.74 -0.15 2.10", "H -2.41 0.94 0.84", "H -2.56 -0.81 0.65", "Pt 4.18 -0.86 -2.33", "Pt 1.38 -2.47 -4.57", "Pt -1.38 -5.68 -2.33", "Pt 1.40 -5.68 -2.33", "Pt 0.01 1.57 -2.28", "Pt 2.80 -3.27 -2.33", "Pt 2.79 1.55 -2.34", "Pt 2.78 -0.07 -4.61", "Pt -2.78 -3.27 -2.33", "Pt 0.01 -0.06 -4.59", "Pt -1.40 -0.87 -2.31", "Pt 0.01 -4.85 -4.58", "Pt -1.36 -2.47 -4.57", "Pt 2.78 -8.07 -2.34", "Pt -4.16 -0.86 -2.33"]}, "run_times": ["the ground state of a slab in VASP, in PBEsol and then RPBE and then r²SCAN (77 atoms): 2,111 s on 16 vCPUs (Intel Xeon).", "a core hole of a slab in VASP, in PBEsol and then RPBE and then r²SCAN, 5 runs (77 atoms): 1,690 to 2,362 s each on 16 vCPUs (AMD EPYC, Intel Xeon)."]}